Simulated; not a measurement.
{"formula": "C3H5NO2SZn", "space_group": "P2_12_12_1", "property": "relaxed structure and formation energy", "method": {"name": "r²SCAN+rVV10", "program": "dft", "known_error": "On molecular and organic crystals with hydrogen in our tests, none with a Hubbard U, it put 14 formation energies 0.1 eV per atom below their measured enthalpies, and made volumes 5% too small, on average. Its competing phases and elements may have used any of our builds. Put on one zero, their energies agreed within 0.13 meV per atom in nine of ten, but about one magnetic run in fifty ended in another state."}, "notes": ["A learned potential took the relaxation's first steps, and DFT finished it. No distortion of lower symmetry was looked for, except any that an order of spins or orbitals brings, so the crystal may be unstable against one.", "The hull is built from a list of measured and predicted phases of these elements, in the same method. Most of those were relaxed by a learned potential and then loosely by DFT, which in a few left the potential's cell as it was.", "The formation energy leaves out zero-point energy, which matters with so much hydrogen, and in our tests those of compounds rich in N–H bonds lay 0.06 to 0.19 eV per atom below their measured enthalpies.", "An organic compound can lie far above the hull and still keep, since its bonds change only over high barriers.", "The groups are judged by their atoms' distances, and leave out bonds to metals.", "A label such as H1 counts that element's sites, in the structure's order.", "The formation energy is relative to N₂ molecules, H₂ molecules, hcp Zn, graphite, O₂ molecules and orthorhombic S₈.", "Our list of phases has no other structure of this formula, so none was compared.", "The gap in r²SCAN+rVV10 is typically 20 to 30% too narrow, by our tests."], "values": {"formation_energy_eV_per_atom": -0.548, "energy_above_hull_meV_per_atom": 161, "cohesive_energy_eV_per_atom": 4.4, "band_gap_eV": 4.61, "gap_is_direct": false, "least_direct_gap_eV": 4.66, "density_g_per_cm3": 2.53, "volume_Å3_per_atom": 9.32, "magnetic_order": "none", "covalent_groups_of_non_metals_per_formula_unit": {"C3H5NO2S": 1}, "dimensions_of_bonding": 3, "is_polar": false, "nearest_neighbours_Å": {"N–H": 1.02, "H–C": 1.09, "C–O": 1.24, "C–S": 1.83, "Zn–O": 1.99}, "neighbours": {"N": "2 H at 1.02 Å (105° apart), 1 C at 1.47 Å and 1 Zn at 2.06 Å (C–N–Zn 111°)", "H1": "1 N at 1.02 Å, facing 1 O at 2.86 Å (N–H···O 112°, beyond van der Waals contact)", "H2, H3 and H4": "1 C at 1.09 to 1.10 Å", "H5": "1 N at 1.02 Å, facing 1 O at 2.13 Å (N–H···O 120°)", "Zn": "2 O at 1.99 and 2.76 Å, 1 N at 2.06 Å and 2 S at 2.33 and 2.36 Å [1 more O at 3.26 Å]", "C1": "2 H at 1.09 Å (109° apart), 1 C at 1.53 Å and 1 S at 1.83 Å (C–C–S 112°)", "C2": "1 H at 1.10 Å, 1 N at 1.47 Å and 2 C at 1.53 Å", "C3": "2 O at 1.24 and 1.28 Å (125° apart) and 1 C at 1.53 Å", "O1": "1 C at 1.28 Å and 1 Zn at 1.99 Å (C–O–Zn 108°)", "O2": "1 C at 1.24 Å and 1 Zn at 2.76 Å (C–O–Zn 74°)", "S": "1 C at 1.83 Å and 2 Zn at 2.33 and 2.36 Å"}, "shortest_distances_of_other_pairs_Å": {"Zn–C": 2.69, "Zn–Zn": 3.36}, "lowest_mixture_of_other_formulas": [{"formula": "(NH4)2CO3·H2O", "space_group": "Pnma", "share_of_atoms": 0.654, "formation_energy_eV_per_atom": -0.855, "structure_is_from": "OQMD"}, {"formula": "C", "share_of_atoms": 0.192}, {"formula": "ZnS", "space_group": "F-43m", "share_of_atoms": 0.154, "formation_energy_eV_per_atom": -0.973, "structure_is_from": "the Materials Project"}], "energy_above_that_mixture_meV_per_atom": 161}, "measured": ["The calculation began from the structure of COD 4306176 (doi:10.1021/ic801097w).", "Measured: volume 9.63 Å³/atom (150 K, diffraction)."], "structure": {"cell": {"a": 5.931, "b": 8.739, "c": 9.35}, "sites": [["N", "4a", 0.1788, 0.2069, 0.24], ["H", "4a", 0.0204, 0.2256, 0.2774], ["H", "4a", 0.1342, 0.3672, 0.7242], ["H", "4a", 0.1936, 0.1933, 0.6341], ["H", "4a", 0.162, 0.8231, 0.9396], ["H", "4a", 0.1891, 0.0916, 0.2251], ["Zn", "4a", 0.2295, 0.3221, 0.0505], ["C", "4a", 0.0815, 0.2487, 0.7105], ["C", "4a", 0.1582, 0.7439, 0.8486], ["C", "4a", 0.2277, 0.5861, 0.9028], ["O", "4a", 0.0966, 0.5228, 0.9941], ["O", "4a", 0.094, 0.4706, 0.358], ["S", "4a", 0.1083, 0.1454, 0.88]], "relaxed_in": "r²SCAN+rVV10", "before_relaxation": {"source": "a measured one from the Crystallography Open Database", "space_group": "P2_12_12_1", "cell": {"a": 6.025, "b": 8.838, "c": 9.402}, "sites": [["N", "4a", 0.175, 0.2167, 0.238], ["H", "4a", 0.0346, 0.2395, 0.27], ["H", "4a", 0.1041, 0.3581, 0.7247], ["H", "4a", 0.1703, 0.2086, 0.639], ["H", "4a", 0.1759, 0.8137, 0.929], ["H", "4a", 0.1818, 0.1139, 0.2235], ["Zn", "4a", 0.2287, 0.3255, 0.0479], ["C", "4a", 0.0657, 0.2503, 0.7101], ["C", "4a", 0.1626, 0.741, 0.8479], ["C", "4a", 0.222, 0.5839, 0.901], ["O", "4a", 0.0967, 0.5239, 0.9924], ["O", "4a", 0.0985, 0.4748, 0.3545], ["S", "4a", 0.1038, 0.1476, 0.8805]]}}, "notes_on_the_results": {"notes": ["Through its 1 N, 2 O and 2 S, Zn shares corners with 2 Zn (Zn–S–Zn 91°). That count leaves out C.", "The relaxed crystal is itself among the listed phases, and the Materials Project or the COD lists a sample in its space group.", "No moments survive from a start with parallel spins.", "The band gap is indirect, from Γ to a point near k = (0, 0.39, 0). At their nearest, the two edges' k-points lie 0.28 Å⁻¹ apart. The least direct gap lies at Γ. Here k is in the reciprocal axes of the conventional cell."]}, "run_times": {"relaxation_and_ground_state": ["The learned potential PET-MAD, first guess at the structure, which DFT may not use (52 atoms): 22 s on 4 vCPUs (Intel Xeon).", "r²SCAN+rVV10 single point, 2 runs (52 atoms): 16 s (24 k-points, spin-polarised) and 22 s (90 k-points) on 16 vCPUs (AMD EPYC).", "r²SCAN+rVV10 relaxation (52 atoms, 24 k-points, 9 steps): 26 s on 16 vCPUs (AMD EPYC).", "r²SCAN+rVV10 single point with band energies, 3 runs (52 atoms, 24 k-points): from 12 s (bands at 7 k-points) to 33 s (bands at 58 k-points) on 16 vCPUs (AMD EPYC), summing to 65 s.", "Together these used 36 vCPU-minutes."]}}